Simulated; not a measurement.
{"formula": "RbK5Te3", "space_group": "C2/c", "property": "orbital make-up of the electronic states", "method": {"name": "r²SCAN+rVV10, with Löwdin's projections of the states", "program": "our DFT code", "known_error": "In our tests on 61 crystals, our DFT code and VASP agreed within 0.05 eV on a centre and 1 point on a share nine times in ten, but another choice of orbitals often changes a share by 10 to 60% of itself, and typically moves a centre by 0.1 eV, or by 0.3 for an early metal's d and 0.7 for a metal's p."}, "notes": ["Our DFT code projects the states on free atoms' orbitals, made orthogonal by Löwdin's method, and our own script averages over energy, so counts and shares are approximate.", "A shell's centre is the mean energy of the middle 80% of its filled states, over all its element's atoms, and its marks are the means around their 10% and 90% points. Its count includes its share of the bonds, so a formally empty shell has one too.", "Energies are from the valence-band top, and states are counted down to −17 eV. A shell may have gaps between its marks, so its centre is a mean and needn't be a level. Weight in a distant band can pull a mark far out, and the centre too.", "The shares of the highest filled and the lowest empty state are means over any states that are degenerate with them. Those within 0.3 eV can differ, since a flatter band nearby can outweigh that state.", "These states are calculated without spin–orbit coupling, which would split Rb 4p and Te 5p.", "The remaining notes are on the crystal's structure and ground state.", "The gap in r²SCAN+rVV10 is typically 20 to 30% too narrow, by our tests.", "With spin–orbit coupling a gap in r²SCAN+rVV10 is usually too narrow, so it needn't be nearer the real one than the gap without."], "caution": "Some of these results are doubtful; see the notes after them.", "structure": {"cell": {"a": 18.308, "b": 8.184, "c": 11.568, "beta": 108.41}, "sites": [["Rb", "4e", 0, 0.2566, 0.25], ["K", "4e", 0, 0.7536, 0.25], ["K", "8f", 0.1672, 0.2481, 0.5825], ["K", "8f", 0.1661, 0.2527, 0.0841], ["Te", "4a", 0, 0, 0], ["Te", "8f", 0.1695, 0.4928, 0.8346]], "relaxed_in": "r²SCAN+rVV10", "starting_structure": "a calculated one from the Alexandria database"}, "values": {"filled_shells": {"Rb 4p": {"electrons_per_atom": 6.0, "centre_eV": -10.67, "lower_mark_eV": -10.7, "upper_mark_eV": -10.6}, "K 3p": {"electrons_per_atom": 6.0, "centre_eV": -13.48, "lower_mark_eV": -13.6, "upper_mark_eV": -13.4}, "Te 5s": {"electrons_per_atom": 1.8, "centre_eV": -8.67, "lower_mark_eV": -8.8, "upper_mark_eV": -8.6}, "Te 5p": {"electrons_per_atom": 5.4, "centre_eV": -0.25, "lower_mark_eV": -0.7, "upper_mark_eV": 0.0}}, "shares_within_0.3_eV_of_the_valence_band_top_percent": {"Te 5p": 95, "the rest": 5}, "shares_within_0.3_eV_of_the_conduction_band_bottom_percent": {"Te 5s": 19, "Te 5p": 4, "the rest": 77}, "shares_of_the_highest_filled_state_percent": {"Te 5p": 96, "the rest": 4}, "shares_of_the_lowest_empty_state_percent": {"Te 5s": 20, "the rest": 80}}, "ground_state": {"method": "r²SCAN+rVV10", "program": "our DFT code", "energy_above_hull_meV_per_atom": 13, "magnetic_order": "none"}, "notes_on_the_results": {"notes": ["The highest energy at which Rb 4p holds most of the states is −10.61 eV, and the next band begins 1.75 eV above that. The highest energy at which K 3p holds most of the states is −13.36 eV, and the next band begins 2.65 eV above that.", "The rest of the states lies in shells that aren't named, such as most elements' outer s, or in no orbital, as between the atoms. At the conduction-band bottom it is so large that the named shells are a poor description. Most metals' empty p shells aren't projected on, so their neighbours' counts and shares take in part of that weight."]}, "run_times": {"this_property": ["Our DFT code, r²SCAN+rVV10 single point with density of states (18 atoms, 48 k-points, 320-point k-mesh for the density of states): 2.5 min on 16 vCPUs (Intel Xeon)."]}}